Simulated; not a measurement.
{"formula": "Fe3Ge", "space_group": "Pmmn", "property": "plasma frequency and Fermi velocity", "method": {"name": "r²SCAN", "program": "The DFT code and BoltzTraP2 26.3.1", "known_error": "In our tests on 28 metals, its plasma frequencies missed the measured ones by 13% in the median and were mostly too high, most of all in the magnets Fe and FeSn, at 1.7 and 2.6 times the measured."}, "notes": ["BoltzTraP2 interpolated the bands from 330 irreducible k-points. The sums over the Fermi surface are at 300 K, without spin–orbit coupling. The plasma frequency is Drude's, unscreened. All electrons are taken to have one mean free path λ, which isn't calculated. Correlations that make electrons heavier are left out.", "These are the figures of the magnetic order that is given, and can change much with that order.", "The remaining notes are on the crystal's structure and ground state.", "r²SCAN puts the magnetic metals Cr, Fe and Co too low in energy beside many of their compounds, so one that has been made can seem unstable, most of all where that element is among its competing phases.", "r²SCAN can give a metal moments that are too large, or that the real one lacks, and can choose the wrong order."], "values": {"plasma_frequency_eV": 5.05, "rms_fermi_velocity_1e5_m_per_s": 5.14, "resistivity_times_mean_free_path_1e-16_ohm_m2": 12.2, "lowest_plasma_frequency_eV": 4.58, "highest_plasma_frequency_eV": 5.68, "resistivity_times_mean_free_path_along_best_axis_1e-16_ohm_m2": 10.4, "resistivity_times_mean_free_path_along_worst_axis_1e-16_ohm_m2": 13.4, "spin_polarisation_of_current_percent": 76}, "structure": {"origin_choice": 2, "cell": {"a": 4.247, "b": 5.085, "c": 4.569}, "sites": [["Fe", "2a", 0.25, 0.25, 0.1432], ["Fe", "4e", 0.25, 0.5098, 0.651], ["Ge", "2b", 0.25, 0.75, 0.1649]], "relaxed_in": "r²SCAN", "starting_structure": "a guess, made by putting other elements into a known structure and scaling its cell"}, "ground_state": {"method": "r²SCAN", "program": "dft", "energy_above_hull_meV_per_atom": 71, "magnetic_order": "ferromagnetic"}, "notes_on_the_results": {"notes": ["The plasma frequency is 5.68 eV along a, 4.83 along c and 4.58 along b, with a root mean square of 5.05.", "The resistivity times λ is 10.4 × 10⁻¹⁶ Ω m² along a, 13.1 along c and 13.4 along b, with a harmonic mean of 12.2.", "The mean plasma frequency is 4.74 eV for the majority spin and 1.75 eV for the minority spin, which add in squares. In these sums the two spins have 0.18 and 0.28 states per eV and atom, with root-mean-square velocities of 7.68 and 2.29 × 10⁵ m/s. With one relaxation time, the current's spin polarisation is 76%, in favour of the majority spin.", "The remaining notes are on the crystal's structure and ground state.", "The search of magnetic orders also led to another form, with space group I4/mmm and 12.08 Å³ per atom, which is 15 meV per atom lower.", "The crystal lies 71 meV per atom above another structure of this formula, one from the Materials Project in space group Pm-3m."]}, "run_times": {"this_property": ["r²SCAN single point with band energies, 3 runs (8 atoms, 864 k-points, spin-polarised): from 20 s (bands at 330 k-points) to 29 s (bands at 144 k-points) on 16 vCPUs (AMD EPYC), summing to 75 s.", "BoltzTraP2, band interpolation and Boltzmann transport, 2 runs (8 atoms, 14 bands): 24 s (330 irreducible k-points) and 27 s (144 irreducible k-points) on 4 vCPUs (Intel Xeon).", "Together these used 23 vCPU-minutes."]}}